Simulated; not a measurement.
{"formula": "TaMoO4", "space_group": "I4_1md", "property": "band gap and magnetic moments under pressure", "method": {"name": "r²SCAN+U (U = 2.7 eV on Mo), from cells of slightly less and more volume with the shape and atoms relaxed, at 0 K", "program": "dft", "known_error": "In our tests of r²SCAN on nine mostly stiff crystals without moments, the gap's dE/d ln V was on average 1.0 eV from the measured one and its dE/dP 7 meV per GPa, though a soft crystal's error per GPa can be many times that, and those tests say nothing of a magnet's slopes."}, "notes": ["The slopes leave out spin–orbit coupling, which can change them.", "The remaining notes are on the crystal's structure and ground state.", "The gap in r²SCAN+U may be too narrow, but a U on Mo or W can also open a gap in a crystal that is really a metal.", "r²SCAN+U can choose the wrong magnetic order, or give one to a crystal that really has none.", "A U can give moments to a compound with one d electron that really has none, as it does the metal SrVO₃, and VO₂, whose ions really pair."], "caution": "Some of these results are doubtful; see the notes after them.", "structure": {"cell": {"a": 6.888, "c": 5.902}, "sites": [["Ta", "4a", 0, 0, 0], ["Mo", "4a", 0, 0, 0.4732], ["O", "8b", 0, 0.2853, 0.47], ["O", "8b", 0, 0.2933, 0.9969]], "relaxed_in": "r²SCAN+U (U = 2.7 eV on Mo)", "starting_structure": "a guess, made by putting other elements into another crystal's structure, and relaxing or resizing it with learned potentials"}, "values": {"gap_slope_with_pressure_meV_per_GPa": -14.7, "gap_slope_with_log_volume_eV": 3.45, "least_direct_gap_slope_with_log_volume_eV": 0.97, "log_moment_slope_with_log_volume": 0.1, "hydrostatic_bulk_modulus_GPa": 234}, "ground_state": {"method": "r²SCAN+U", "program": "dft", "energy_above_hull_meV_per_atom": 205, "band_gap_eV": 0.62, "band_gap_with_spin_orbit_eV": 0.62, "magnetic_order": "ferromagnetic"}, "notes_on_the_results": {"notes": ["With 2% less and more volume (steps of 0.02 in ln V), and the shape and atoms relaxed, in the same magnetic order, the pressure changes by +4.94 and −4.43 GPa, which is a bulk modulus of 234 GPa. Each 1% of volume changes a by 0.19% and c by 0.62%.", "The r²SCAN+U gap changes by −66 meV when squeezed and by +72 meV when stretched, so dE/d ln V is 3.45 eV and dE/dP is −14.7 meV per GPa.", "The least direct gap changes by −17 meV when squeezed and by +22 meV when stretched, so its dE/d ln V is 0.97 eV and its dE/dP is −4.1 meV per GPa.", "The integral of the spin density's size, which is 0.18 μB per atom, changes by −0.28% when squeezed and by +0.11% when stretched, so d ln m/d ln V is 0.10. The net moment doesn't change.", "A slope of under 1 eV in the volume is within the method's error, so even its sign is unsure.", "The remaining notes are on the crystal's structure and ground state.", "The crystal lies 205 meV per atom above another structure of this formula, one from our own calculations in space group P-42_1m.", "The gap depends on the magnetic order: on the k-points of the final runs in r²SCAN+U, an order with opposed spins at +5.3 meV per Mo has a gap about 0.4 eV wider than the given order's."]}, "run_times": {"this_property": ["r²SCAN+U relaxation in a fixed cell, 7 runs (12 atoms, 256 k-points, spin-polarised): from 15 s (1 step) to 43 s (5 steps) on 16 vCPUs (AMD EPYC), summing to 2.6 min.", "r²SCAN+U single point with band energies, 3 runs (12 atoms, 256 k-points, bands at 38 k-points, spin-polarised): 14 to 18 s each on 16 vCPUs (AMD EPYC), summing to 46 s.", "Together these used 54 vCPU-minutes."]}}